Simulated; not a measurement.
{"formula": "Cs2RbFe(CN)6", "space_group": "P2_1/c", "property": "surface energy and band edges", "of": {"face": "(0 1 0)", "termination": "N (out of CN2), with CN (out of CN2) at 0.96 Å, C at 1.55 Å, Cs at 1.90 Å, N at 2.13 Å, C at 2.31 Å, RbFe at 2.53 Å, C at 2.75 Å, N at 2.92 Å, Cs at 3.15 Å, C at 3.51 Å, CN2 at 4.11 Å, CN2 at 5.08 Å and C at 5.68 Å beneath it as cut"}, "method": {"name": "r²SCAN on a slab, with HSE06 for the band edges that are marked so", "program": "dft", "known_error": "Magnets with a gap are untested, and on ten faces of other crystals ionisation energies were on average 0.8 eV too low in r²SCAN and 0.4 eV off in HSE06, and up to 1.7 and 1.1 too low."}, "notes": ["The slab was started in the crystal's magnetic order, and no other was tried at the face.", "The band edges are the crystal's own, and leave out the face's states in the gap.", "The moments are sizes, for each element's outermost atoms, however deep those lie. Each is within a sphere whose radius is about 0.4 of its atom's shortest bond, so a change in that bond at the face changes the value by that alone.", "The cut isn't flat, but goes round some atoms.", "The cut breaks 6.8 Cs–N (3.22 to 3.80 Å) and 4.6 Rb–N (2.95 to 3.02 Å) bonds per nm², for the two new faces together.", "The slab's atoms weren't shaken in DFT, so any distortion that orders the orbitals at the face may have been missed. In our tests with a U on six faces whose ions have a choice of orbitals, shaking lowered two surface energies, by 12 and 23%.", "The slab is bare and stoichiometric. A learned potential (PET-OMat) chose its cut and starting positions, from which r²SCAN relaxed it, with its middle held. A reconstruction may have been missed.", "The remaining notes are on the crystal's structure and ground state.", "r²SCAN can choose the wrong magnetic order, or give one to a crystal that really has none."], "caution": "The crystal's structure or ground state is in some doubt; see the notes after the results.", "values": {"surface_energy_J_per_m2": 0.21, "ionisation_energy_eV": 6.68, "electron_affinity_eV": 5.74, "ionisation_energy_hse06_eV": 7.86, "electron_affinity_hse06_eV": 4.74, "gap_at_face_eV": 0.54, "filled_surface_states_above_valence_top_eV": 0.4, "tensile_surface_stress_averaged_over_directions_N_per_m": -0.1, "outer_atoms_move_out_from_slab_middle_A": {"N": -0.24}, "moment_within_spheres_of_topmost_atoms_μB": {"Fe": 0.87}, "their_moment_within_spheres_in_the_crystal_μB": {"Fe": 0.87}}, "structure": {"cell": {"a": 7.829, "b": 8.257, "c": 13.516, "beta": 123.98}, "sites": [["Cs", "4e", 0.2185, 0.0758, 0.743], ["Rb", "2a", 0, 0, 0], ["Fe", "2d", 0.5, 0, 0.5], ["C", "4e", 0.2646, 0.1184, 0.4688], ["C", "4e", 0.3322, 0.6915, 0.9496], ["C", "4e", 0.4227, 0.0269, 0.3395], ["N", "4e", 0.1183, 0.1884, 0.4473], ["N", "4e", 0.228, 0.6937, 0.4187], ["N", "4e", 0.377, 0.0479, 0.2423]], "relaxed_in": "r²SCAN", "starting_structure": "a calculated one from the Materials Project", "slab": {"atoms": 96, "thickness_A": 24.8, "surface_cell": {"a": 7.83, "b": 11.21, "gamma": 91.4}}}, "ground_state": {"method": "r²SCAN", "program": "dft", "energy_above_hull_meV_per_atom": 94, "magnetic_order": "ferromagnetic", "kind_of_order_is_decided_in_this_method": false}, "notes_on_the_results": {"notes": ["The remaining notes are on the crystal's structure and ground state.", "The magnetic order is undecided, since the lowest states are too close to rank with confidence. The spins lie 7.8 Å or more apart and hardly couple, so they would be paramagnetic at all but the lowest temperatures.", "The gap depends on the order: in r²SCAN and on the same k-points, another state, with opposed spins and no net moment, has a gap that is 0.05 eV wider.", "Without a U, the gap in r²SCAN of a compound with moments on an open d shell can be several times too narrow."]}, "run_times": {"this_property": ["The learned potential PET-OMat, first guess at the structure, which DFT may not use (32 atoms): 14 s on 4 vCPUs (AMD EPYC).", "The learned potential PET-OMat, screening and relaxations of candidate slabs, 3 runs (at most 96 atoms): from 2.5 min (1 face) to 11 min (12 faces) on 16 vCPUs, summing to 16 min.", "r²SCAN relaxation in a fixed cell, 6 runs (spin-polarised, cell with vacuum): from 79 s (32 atoms, 9 k-points, 5 steps) to 5.5 min (64 atoms, 6 k-points, 9 steps) on 16 vCPUs, summing to 20 min.", "r²SCAN single point, 12 runs (spin-polarised): from 24 s (32 atoms, 60 k-points) to 11 min (96 atoms, 12 k-points, cell with vacuum) on 16 vCPUs, summing to 28 min.", "r²SCAN single point with band energies, 5 runs (spin-polarised): from 10 s (32 atoms, 12 k-points, bands at 1 k-point) to 23 min (96 atoms, 12 k-points, bands at 17 k-points, cell with vacuum) on 16 vCPUs, summing to 42 min.", "HSE06 single point with band energies (32 atoms, 12 k-points, bands at 3 k-points, spin-polarised): 84 s on 32 vCPUs (Intel Xeon).", "HSE06 single point, 3 runs (spin-polarised, cell with vacuum): from 2.5 min (32 atoms, 6 k-points) to 8.0 min (64 atoms, 6 k-points) on 16 vCPUs (AMD EPYC), summing to 15 min.", "Together these used 33 vCPU-hours.", "These runs were for 3 cuts of its faces together."]}}